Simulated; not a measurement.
{"formula": "AgCSO3F3", "space_group": "R-3", "property": "Seebeck coefficient against doping and temperature", "of": {"carriers": "electrons"}, "method": {"name": "Boltzmann equation at a constant relaxation time, on r²SCAN's bands with spin–orbit coupling and without rVV10", "program": "The DFT code and BoltzTraP2 26.3.1", "known_error": "In our only tests with gaps over 1 eV in r²SCAN, on three oxides and TiCoSb, whose gaps reach 2.2 eV, it fell short of all 14 measured coefficients, typically by a third. Our checks add no k-points between the lines that a note describes, so a value can occasionally be off by several times what they show, above all where many bands cross near an edge, as in a supercell."}, "notes": ["Each mass is that of one parabolic band with as many electrons and the same conductivity or Seebeck coefficient.", "While one sign of carrier conducts, the coefficient depends on how the relaxation time changes with energy, and not on its length. The second set of values has scattering in proportion to the density of states, which in doped crystals missed measurements by more, nearly always falling short, and sometimes had the wrong sign.", "The highest power factor is sought among the dopings of 10¹⁷ to 10²¹ per cm³ that give the coefficient the carriers' own sign, and leave the Fermi level within 0.5 eV of the gap.", "Doping only moves the Fermi level in the static crystal's bands, which is crude at 10²¹ per cm³. Phonon drag and polarons are left out, and whether the crystal can be so doped or so heated isn't calculated.", "The remaining notes are on the crystal's structure and ground state.", "r²SCAN+rVV10 puts Cu's and Ag's filled d levels too high, so such a compound's gap is typically 0.8 to 1.5 eV too narrow, and can close."], "caution": "Some of these results are doubtful; see the notes after them.", "structure": {"cell": {"a": 5.147, "c": 32.538}, "sites": [["Ag", "6c", 0, 0, 0.1654], ["C", "6c", 0, 0, 0.3831], ["S", "6c", 0, 0, 0.4399], ["O", "18f", 0.0072, 0.2784, 0.451], ["F", "18f", 0.0277, 0.2562, 0.6304]], "relaxed_in": "r²SCAN+rVV10", "starting_structure": "a measured one from the Crystallography Open Database"}, "values": {"net_doping_per_cm3": [1e+18, 1e+19, 1e+20, 1e+21], "seebeck_coefficient_microvolt_per_K": {"300 K": [-545, -347, -152, -24], "600 K": [-607, -409, -211, -48], "900 K": [-644, -445, -248, -69]}, "seebeck_coefficient_with_scattering_by_density_of_states_microvolt_per_K": {"300 K": [-534, -337, -146, -22], "600 K": [-599, -401, -204, -43], "900 K": [-635, -437, -239, -62]}, "seebeck_coefficient_by_axis_microvolt_per_K": {"a": {"300 K": [-546, -348, -153, -24], "600 K": [-608, -409, -212, -48], "900 K": [-644, -446, -248, -69]}, "c": {"300 K": [-460, -262, -67, 21], "600 K": [-518, -319, -120, 35], "900 K": [-550, -352, -152, 37]}}, "conductivity_over_relaxation_time_1e18_per_ohm_m_s": {"300 K": [0.023, 0.23, 2.3, 20], "600 K": [0.022, 0.22, 2.2, 20], "900 K": [0.022, 0.22, 2.1, 19]}, "conductivity_over_relaxation_time_by_axis_1e18_per_ohm_m_s": {"a": {"300 K": [0.035, 0.35, 3.4, 30], "600 K": [0.033, 0.33, 3.3, 29], "900 K": [0.032, 0.32, 3.2, 29]}, "c": {"300 K": [0.00064, 0.006, 0.036, 0.03], "600 K": [0.0003, 0.003, 0.022, 0.03], "900 K": [0.00019, 0.0019, 0.015, 0.029]}}, "fermi_level_above_the_conduction_band_bottom_eV": {"300 K": [-0.1, -0.04, 0.03, 0.31], "600 K": [-0.25, -0.13, 0.0, 0.3], "900 K": [-0.42, -0.24, -0.05, 0.3]}, "conductivity_mass_in_electron_masses": {"300 K": [1.2, 1.2, 1.2, 1.4], "600 K": [1.3, 1.3, 1.3, 1.4], "900 K": [1.3, 1.3, 1.3, 1.5]}, "seebeck_mass_in_electron_masses": {"300 K": [1.5, 1.5, 1.3, 0.81], "600 K": [1.2, 1.2, 1.1, 0.81], "900 K": [1.1, 1.1, 1.0, 0.79]}, "highest_power_factor_over_relaxation_time_1e10_W_per_m_K2_s": {"300 K": 5.3, "600 K": 10, "900 K": 15}, "doping_at_that_power_factor_per_cm3": {"300 K": 8e+19, "600 K": 2e+20, "900 K": 3e+20}, "seebeck_coefficient_at_that_power_factor_microvolt_per_K": {"300 K": -168, "600 K": -170, "900 K": -170}, "gap_of_these_bands_eV": 3.34}, "ground_state": {"method": "r²SCAN+rVV10", "program": "dft", "energy_above_hull_meV_per_atom": 127, "magnetic_order": "none"}, "notes_on_the_results": {"notes": ["The bands have a gap of 3.34 eV, against a gap of 3.36 eV without spin–orbit coupling.", "Within 0.3 eV of their bottom, the conduction bands have minima at Γ (one valley).", "The sums count the calculated bands' states within 1.2 eV of the band edges, with BoltzTraP2's limit on the Fermi function's argument (fd._FD_XMAX) set to 60. For the second set, our script finds the mean squared velocity at each energy in bins of 0.005 meV, on up to eight randomly shifted k-meshes.", "BoltzTraP2 interpolated the bands from 249 k-points that symmetry leaves distinct, and misses further points near the edges by about 1 meV. The crystal's lattice planes lie up to 10.8 Å apart, so each k-point near a band edge was put on a line of 16 across the zone, at right angles to those planes. As a check, the sums were repeated with lines of half as many, and with a Fourier series that is smoother from one line to the next, each time with other random shifts. That changes the given tables of Seebeck coefficients and conductivities by 2% or less, with a coefficient's size taken as at least 86 μV/K and at most 500.", "The values without an axis are for grains of all orientations side by side. It can conduct under 5% as well along c as it does at best, so the coefficient there is of little use.", "The remaining notes are on the crystal's structure and ground state.", "Its volume ends 6% smaller than in the measured structure from which it began. The calculation leaves out thermal and zero-point expansion."]}, "run_times": {"this_property": ["r²SCAN single point, 2 runs (18 atoms): 7 s (49 k-points) and 15 s (196 k-points) on 4 vCPUs (Intel Xeon 6975P-C).", "r²SCAN single point with band energies, 3 runs (18 atoms, 49 k-points): from 9 s (bands at 18 k-points) to 10 s (bands at 15 k-points) on 4 vCPUs (Intel Xeon), summing to 29 s.", "r²SCAN+SOC single point with band energies, 2 runs (18 atoms, 49 k-points): 17 s (bands at 35 k-points) and 37 s (bands at 102 k-points) on 16 vCPUs (AMD EPYC).", "r²SCAN+SOC single point with band energies (18 atoms, 49 k-points, bands at 158 k-points): 83 s on 16 vCPUs (Intel Xeon).", "BoltzTraP2, band interpolation and Boltzmann transport, 3 runs (18 atoms, 8 bands): from 9 s (125 irreducible k-points) to 14 s (249 irreducible k-points) on 4 vCPUs (AMD EPYC), summing to 36 s.", "BoltzTraP2, band interpolation and search for valleys (18 atoms, 8 bands, 97 irreducible k-points): 3 s on 4 vCPUs (AMD EPYC).", "Together these used 43 vCPU-minutes."]}}